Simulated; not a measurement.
{"formula": "Na2CoAgH6", "space_group": "P-3m1", "property": "relaxed structure and formation energy", "method": {"name": "r²SCAN", "program": "dft", "known_error": "On compounds other than oxides and halides in our tests, it missed measured formation enthalpies by 0.06 eV per atom and volumes by 1.6% on average. Its competing phases and elements may have used any of our builds. Put on one zero, their energies agreed within 0.13 meV per atom in nine of ten, but about one magnetic run in fifty ended in another state."}, "notes": ["A learned potential took the relaxation's first steps, and DFT finished it. No distortion of lower symmetry was looked for, except any that an order of spins or orbitals brings, so the crystal may be unstable against one.", "The hull is built from a list of measured and predicted phases of these elements, in the same method. Most of those were relaxed by a learned potential and then loosely by DFT, which in a few left the potential's cell as it was.", "In our tests the cohesive energies of 22 transition metals missed by 0.4 eV per atom on average, and a compound carries its elements' errors in proportion.", "The formation energy leaves out zero-point energy, which matters with so much hydrogen.", "Our list of phases has no other structure of this formula, so none was compared.", "The gap in r²SCAN is typically 20 to 30% too narrow, by our tests.", "r²SCAN puts the magnetic metals Cr, Fe and Co too low in energy beside many of their compounds, so this crystal's energy above the hull may be too high."], "values": {"formation_energy_eV_per_atom": -0.175, "energy_above_hull_meV_per_atom": 32, "cohesive_energy_eV_per_atom": 2.55, "band_gap_eV": 1.93, "gap_is_direct": false, "least_direct_gap_eV": 2.14, "density_g_per_cm3": 3.25, "volume_Å3_per_atom": 11.19, "magnetic_order": "none", "dimensions_of_bonding": 3, "is_polar": false, "nearest_neighbours_Å": {"Co–H": 1.54, "Ag–H": 2.11, "Na–H": 2.36}, "neighbours": {"Na": "9 H (3 at 2.36 and 6 at 2.53 Å)", "Co": "6 H at 1.54 Å and 2 Ag at 2.54 Å (Ag–Co–Ag 180°) [CoH₆ octahedron]", "Ag": "6 H at 2.11 Å and 2 Co at 2.54 Å (Co–Ag–Co 180°)", "H": "1 Co at 1.54 Å, 1 Ag at 2.11 Å and 3 Na (1 at 2.36 and 2 at 2.53 Å)"}, "shortest_distances_of_other_pairs_Å": {"Na–Co": 3.03, "Na–Na": 3.35, "Na–Ag": 3.38}, "lowest_mixture_of_other_formulas": [{"formula": "Na3CoH6", "space_group": "Pnma", "share_of_atoms": 0.667, "formation_energy_eV_per_atom": -0.31, "structure_is_from": "OQMD"}, {"formula": "H2", "share_of_atoms": 0.2}, {"formula": "Ag", "share_of_atoms": 0.1}, {"formula": "Co", "share_of_atoms": 0.033}], "energy_above_that_mixture_meV_per_atom": 32}, "structure": {"cell": {"a": 5.038, "c": 5.09}, "sites": [["Na", "2d", "1/3", "2/3", 0.1636], ["Co", "1a", 0, 0, 0], ["Ag", "1b", 0, 0, 0.5], ["H", "6i", 0.1463, 0.8537, 0.8293]], "relaxed_in": "r²SCAN", "before_relaxation": {"source": "a calculated one from the Alexandria database", "space_group": "P-3m1", "cell": {"a": 5.03, "c": 5.102}, "sites": [["Na", "2d", "1/3", "2/3", 0.17], ["Co", "1a", 0, 0, 0], ["Ag", "1b", 0, 0, 0.5], ["H", "6i", 0.1481, 0.8519, 0.8295]]}}, "notes_on_the_results": {"notes": ["Through its 9 H, Na shares faces with 3 Na and 3 Co, edges with 3 Ag, and corners with 6 Na and 3 Ag. Through its 6 H, Co shares faces with 6 Na and 2 Ag. Through its 6 H, Ag shares faces with 2 Co, edges with 6 Na, and corners with 6 Na.", "The formation energy is relative to bcc Na, ferromagnetic fcc Co (lower in r²SCAN than its usual form), fcc Ag and H₂ molecules.", "No moments survive from a start with parallel spins.", "The band gap is indirect, from M to L. The least direct gap lies at a point near k = (0, 0.48, 0.45). Here k is in the reciprocal axes of the conventional cell."]}, "run_times": {"relaxation_and_ground_state": ["The learned potential PET-OMat, first guess at the structure, which DFT may not use (10 atoms): 8 s on 4 vCPUs (AMD EPYC).", "r²SCAN single point, 2 runs (10 atoms): 4 s (5×5×5 k-mesh, spin-polarised) and 13 s (486 k-points) on 4 vCPUs.", "r²SCAN relaxation (10 atoms, 5×5×5 k-mesh, 6 steps): 11 s on 4 vCPUs (Intel Xeon).", "r²SCAN single point with band energies, 3 runs (10 atoms, 5×5×5 k-mesh): from 6 s (bands at 11 k-points) to 16 s (bands at 76 k-points) on 4 vCPUs (Intel Xeon), summing to 31 s.", "Together these used 4.5 vCPU-minutes."]}}